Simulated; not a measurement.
{"formula": "Ti3In", "space_group": "Pm-3m", "property": "relaxed structure and formation energy", "method": {"name": "r²SCAN", "program": "dft", "known_error": "On alloys and other crystals with few anions or none in our tests, it missed measured formation enthalpies by 0.05 eV per atom and volumes by 1.5% on average. Its competing phases and elements may have used any of our builds. Put on one zero, their energies agreed within 0.13 meV per atom in nine of ten, but about one magnetic run in fifty ended in another state."}, "notes": ["A learned potential took the relaxation's first steps, and DFT finished it. No distortion of lower symmetry was looked for, except any that an order of spins or orbitals brings, so the crystal may be unstable against one.", "The hull is built from a list of measured and predicted phases of these elements, in the same method. Most of those were relaxed by a learned potential and then loosely by DFT, which in a few left the potential's cell as it was.", "In our tests the cohesive energies of 22 transition metals missed by 0.4 eV per atom on average, and a compound carries its elements' errors in proportion.", "The states at the Fermi level are averaged over about 0.1 eV.", "The formation energy is relative to ω-Ti (lower in r²SCAN than its usual form) and tetragonal In.", "The relaxed crystal is itself among the listed phases, one from the Materials Project.", "r²SCAN can give a metal moments that are too large, or that the real one lacks, and can choose the wrong order."], "structure": {"cell": {"a": 4.213}, "sites": [["Ti", "3c", 0, 0.5, 0.5], ["In", "1a", 0, 0, 0]], "relaxed_in": "r²SCAN", "before_relaxation": {"source": "a calculated one from the Open Quantum Materials Database", "space_group": "Pm-3m", "cell": {"a": 4.148}, "sites": [["Ti", "3c", 0, 0.5, 0.5], ["In", "1a", 0, 0, 0]]}}, "values": {"formation_energy_eV_per_atom": -0.194, "energy_above_hull_meV_per_atom": 0, "cohesive_energy_eV_per_atom": 4.31, "band_gap_eV": 0.0, "states_at_fermi_level_per_eV_per_atom": 0.58, "unenhanced_sommerfeld_coefficient_mJ_per_K2_per_mol_of_atoms": 1.36, "density_g_per_cm3": 5.74, "volume_Å3_per_atom": 18.69, "magnetic_order": "ferromagnetic", "kind_of_order_is_decided_in_this_method": true, "net_moment_μB_per_formula_unit": 4.62, "dimensions_of_bonding": 3, "is_polar": false, "nearest_neighbours_Å": {"Ti–In": 2.98, "Ti–Ti": 2.98}, "neighbours": {"Ti": "8 Ti at 2.98 Å and 4 In at 2.98 Å [cuboctahedron]", "In": "12 Ti at 2.98 Å [cuboctahedron]"}, "lowest_mixture_of_other_formulas": [{"formula": "Ti5In", "space_group": "Cmmm", "share_of_atoms": 0.5, "formation_energy_eV_per_atom": -0.124, "structure_is_from": "Alexandria"}, {"formula": "Ti2In", "space_group": "I4/mmm", "share_of_atoms": 0.5, "formation_energy_eV_per_atom": -0.227, "structure_is_from": "OQMD"}], "energy_above_that_mixture_meV_per_atom": -18}, "notes_on_the_results": {"notes": ["Another structure of this formula, one from the Materials Project in space group I4/mmm, lies 3 meV per atom below the crystal, which counts as a tie, and its volume is about 2% smaller.", "Another structure of this formula, one from the Materials Project in space group P6_3/mmc, lies 17 meV per atom above the crystal."]}, "run_times": {"relaxation_and_ground_state": ["The learned potential PET-MAD, first guess at the structure, which DFT may not use (4 atoms): 14 s on 4 vCPUs (AMD EPYC).", "r²SCAN single point, 10 runs: from 5 s (4 atoms, 686 k-points, light settings) to 22 s (8 atoms, 432 k-points, spin-polarised, light settings) on 4 vCPUs (AMD EPYC), summing to 1.7 min.", "r²SCAN single point, 2 runs (spin-polarised): 14 s (16 atoms, 256 k-points, light settings) and 29 s (8 atoms, 1,728 k-points) on 16 vCPUs (AMD EPYC).", "r²SCAN relaxation (4 atoms, 500 k-points, spin-polarised, 5 steps): 10 s on 4 vCPUs (AMD EPYC).", "r²SCAN relaxation, 4 runs (spin-polarised): from 10 s (4 atoms, 2,916 k-points, 5 steps) to 33 s (8 atoms, 294 k-points, 10 steps) on 16 vCPUs (AMD EPYC), summing to 66 s.", "r²SCAN single point with band energies (4 atoms, 3,456 k-points, bands at 118 k-points, spin-polarised): 15 s on 4 vCPUs (AMD EPYC).", "Together these used 39 vCPU-minutes."]}}